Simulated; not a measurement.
{"formula": "C7H6AgN5", "space_group": "P2_1/c", "property": "Bader charges", "method": {"name": "r²SCAN+rVV10, with Bader's analysis of the density", "program": "our DFT code", "known_error": "In our tests on over 100 crystals, our DFT code's and VASP's mean charges of an element differed by 0.01 e in the median, and by about 0.3 e at most, in perchlorates, where our DFT code's match a calculation with all the electrons."}, "notes": ["Sites are numbered by element in the order of the structure's list, and are given only where an element's atoms differ by 0.05 e or more.", "A Bader charge is not an oxidation state: in a salt it's usually smaller, and in an alloy it also counts how the atoms share the space.", "Our own script averages the atoms' charges, and gives any maximum of the density on a bond between two like atoms of a non-metal or metalloid to those atoms.", "The remaining notes are on the crystal's structure and ground state.", "The gap in r²SCAN+rVV10 is typically 20 to 30% too narrow, by our tests."], "values": {"mean_charges_e": {"Ag": 0.58, "C": 0.2, "N": -0.62, "H": 0.19}, "charges_of_unlike_sites_e": {"C1": 1.04, "C2": 0.02, "C3": -0.03, "C4": -0.03, "C5": 0.42, "C6": -0.02, "C7": -0.01, "N1": -0.78, "N2": -0.78, "N3": -0.14, "N4": -0.14, "N5": -1.26, "H1": 0.45, "H2": 0.46, "H3": 0.04, "H4": 0.04, "H5": 0.07, "H6": 0.06}, "mean_basin_volumes_Å3": {"Ag": 22.8, "C": 9.8, "N": 12.5, "H": 5.3}}, "structure": {"cell": {"a": 9.587, "b": 6.454, "c": 12.565, "beta": 106.68}, "sites": [["Ag", "4e", 0.0883, 0.1836, 0.285], ["C", "4e", 0.1314, 0.226, 0.5461], ["C", "4e", 0.2878, 0.1977, 0.5839], ["C", "4e", 0.3547, 0.1197, 0.6903], ["C", "4e", 0.3759, 0.248, 0.0167], ["C", "4e", 0.4081, 0.6567, 0.8378], ["C", "4e", 0.4744, 0.7303, 0.9454], ["C", "4e", 0.4959, 0.6009, 0.7705], ["N", "4e", 0.0464, 0.2365, 0.1119], ["N", "4e", 0.0479, 0.2246, 0.4405], ["N", "4e", 0.09, 0.7143, 0.4551], ["N", "4e", 0.0892, 0.737, 0.5571], ["N", "4e", 0.2575, 0.6372, 0.7987], ["H", "4e", 0.2055, 0.7153, 0.8466], ["H", "4e", 0.2158, 0.6678, 0.7158], ["H", "4e", 0.2876, 0.0701, 0.7422], ["H", "4e", 0.3268, 0.1838, 0.9346], ["H", "4e", 0.4071, 0.7279, 0.4983], ["H", "4e", 0.4454, 0.5417, 0.6877]], "relaxed_in": "r²SCAN+rVV10", "starting_structure": "a measured one from the Crystallography Open Database"}, "ground_state": {"method": "r²SCAN+rVV10", "program": "our DFT code", "energy_above_hull_meV_per_atom": 246, "magnetic_order": "none"}, "notes_on_the_results": {"notes": ["The remaining notes are on the crystal's structure and ground state.", "Its volume ends 7% smaller than in the measured structure from which it began. The calculation leaves out thermal and zero-point expansion."]}, "run_times": {"this_property": ["Our DFT code, r²SCAN+rVV10 single point with Bader charges (76 atoms, 48 k-points): 35 s on 16 vCPUs (AMD EPYC)."]}}